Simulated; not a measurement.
{"formula": "Tl3TaS4", "space_group": "I-43m", "property": "spin–orbit splittings at the band edges", "method": {"name": "r²SCAN with spin–orbit coupling", "program": "dft", "known_error": "In our tests on 11 semiconductors with no atom heavier than tellurium, r²SCAN's split-off energies were typically 5% under the measured ones (in Carrier and Wei, arXiv:cond-mat/0403409), while its gaps are usually too narrow, and its spin splittings have had only one test against measurement (Sakano et al., arXiv:1205.3005)."}, "notes": ["The bands, and so the gap, were made self-consistent with spin–orbit coupling, with no atom moved.", "Coordinates of k are in the reciprocal axes of the conventional cell.", "The remaining notes are on the crystal's structure and ground state.", "The gap in r²SCAN+rVV10 is typically 20 to 30% too narrow, by our tests.", "With spin–orbit coupling a gap in r²SCAN+rVV10 is usually too narrow, so it needn't be nearer the real one than the gap without."], "structure": {"cell": {"a": 7.652}, "sites": [["Tl", "6b", 0, 0.5, 0.5], ["Ta", "2a", 0, 0, 0], ["S", "8c", 0.1718, 0.1718, 0.1718]], "relaxed_in": "r²SCAN+rVV10", "starting_structure": "a measured one from the Crystallography Open Database"}, "values": {"r²SCAN_gap_without_the_coupling_eV": 2.85, "r²SCAN_gap_with_the_coupling_eV": 2.28, "valence_top_at": "near k = (0.48, 0.48, 0)", "conduction_bottom_at": "H", "valence_spin_splitting_meV": 10, "valence_spin_splitting_coefficient_α_eV_Å": 0.2, "conduction_split_off_energy_eV": 0.63, "conduction_spin_splitting_meV": 0, "conduction_spin_splitting_coefficient_α_eV_Å": "under 0.05"}, "measured": ["Measured: band gap 2.6 eV.", "Measured: optical gap 2.6 eV (optical transmittance edge)."], "ground_state": {"method": "r²SCAN+rVV10", "program": "dft", "energy_above_hull_meV_per_atom": 0, "magnetic_order": "none"}, "notes_on_the_results": {"notes": ["Without the coupling, the conduction edge at H is a threefold level. With it, the edge there is twofold, counting spins, and a fourfold level lies 627 meV higher, which is the split-off energy.", "Without the coupling, the valence edge isn't a threefold level that lies clear of the other bands, so it gets no split-off energy.", "Spins at the valence edge: the band's two branches lie 9.5 meV apart. The edge lies 0.024 Å⁻¹ from N, where time reversal makes them meet, and under 1 meV higher than the band there. Near N they part by 2αk, with a linear coefficient α of 0.20 eV Å along [1 1 0] and next to nothing across it. The spins keep mostly to one axis, along [1 −1 0]. Their component along it makes up 100% of their squared length, with each direction of k weighted by its splitting squared. The points that are equivalent to it, or nearly, have other axes, and over them all the share is 33%. Rashba's pattern makes up 57% of the spins' squared length, with the same weights.", "Spins at the conduction edge: the band's two branches lie within 1 meV of each other. Near H they have no splitting that is linear in k, or one with a coefficient under 0.05 eV Å."]}, "run_times": {"this_property": ["r²SCAN single point, 2 runs (8 atoms): 9 s (6×6×6 k-mesh) and 11 s (4×4×4 k-mesh) on 4 vCPUs.", "r²SCAN single point with band energies, 3 runs (8 atoms, 4×4×4 k-mesh): from 6 s (bands at 32 k-points) to 16 s (bands at 25 k-points) on 4 vCPUs, summing to 32 s.", "r²SCAN+SOC single point with band energies (8 atoms, 4×4×4 k-mesh, with a search for the band edges over many further k-points): 22 s on 16 vCPUs (AMD EPYC).", "Together these used 9.3 vCPU-minutes."]}}